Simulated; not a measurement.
{"formula": "GaAlO3", "space_group": "Pna2_1", "property": "Pockels effect", "method": {"name": "r²SCAN perturbation theory for χ⁽²⁾, the Raman tensors, the Born charges and the vibrations at Γ, in a clamped cell at 0 K and at low optical frequency", "program": "The DFT code, with our own scripts for combining those by Veithen, Gonze and Ghosez's formula", "known_error": "In our tests on ten bulk crystals with gaps over 1.5 eV in r²SCAN, a main entry was typically 16% from the measured one and 0.6 to 1.3 times it, but three or four times off against films of AlN and GaN, and other entries were rougher."}, "notes": ["r is in Voigt's notation, with x, y and z along a, b and c. Symmetry gives the entries that aren't listed, and all change sign in the inverted crystal.", "Each largest value is over all polarisations of the light and directions of the field. The field's sense, which isn't given, is the one that makes r positive, and its parts' signs follow that.", "A field E changes the refractive index n by −n³rE/2.", "The remaining notes are on the crystal's structure and ground state.", "The gap in r²SCAN is typically 20 to 30% too narrow, by our tests."], "structure": {"cell": {"a": 4.931, "b": 8.504, "c": 9.164}, "sites": [["Ga", "4a", 0.1726, 0.032, 0], ["Ga", "4a", 0.19, 0.3516, 0.2147], ["Al", "4a", 0.171, 0.3457, 0.7979], ["Al", "4a", 0.1863, 0.6634, 0.9933], ["O", "4a", 0.0064, 0.173, 0.8577], ["O", "4a", 0.009, 0.4894, 0.3686], ["O", "4a", 0.0236, 0.824, 0.8801], ["O", "4a", 0.1439, 0.3354, 0.604], ["O", "4a", 0.1572, 0.6706, 0.629], ["O", "4a", 0.1568, 0.0072, 0.5977]], "relaxed_in": "r²SCAN", "starting_structure": "a calculated one from the Materials Project"}, "values": {"largest_r_pm_per_V": 0.6, "largest_n3r_pm_per_V": 3.82, "largest_n3r_over_the_permittivity_along_the_field_pm_per_V": 0.29, "of_the_largest_r": {"light_polarised": "at θ = 43° from z and φ = 0° from x", "field": "at θ = 75° from z and φ = 0° from x", "electrons_part_pm_per_V": 0.08, "ions_part_pm_per_V": 0.52, "clamped_permittivity_along_the_field": 13.2, "vibrations_that_give_most": [{"frequency_cm-1": 129, "part_pm_per_V": 0.21, "kinetic_energy": "61% on Ga and 32% on O"}, {"frequency_cm-1": 184, "part_pm_per_V": 0.13, "kinetic_energy": "70% on Ga, 18% on O and 12% on Al"}]}, "r_pm_per_V": {"r51": -0.58, "r23": 0.4, "r33": -0.28, "r42": -0.11, "r13": -0.01}, "electrons_parts_pm_per_V": {"r51": -0.05, "r23": 0.08, "r33": -0.19, "r42": 0.08, "r13": -0.05}, "ions_parts_pm_per_V": {"r51": -0.53, "r23": 0.32, "r33": -0.09, "r42": -0.18, "r13": 0.04}, "refractive_indices_for_light_polarised": {"along a": 1.858, "along b": 1.849, "along c": 1.852}}, "ground_state": {"method": "r²SCAN", "program": "dft", "energy_above_hull_meV_per_atom": 27, "magnetic_order": "none"}, "notes_on_the_results": {"notes": ["The electrons' response keeps r²SCAN's own gap, which is about 4.4 eV on its k-mesh, though a mesh can miss the band edges. The cell is clamped, as above its acoustic resonances, so the part that a piezoelectric strain adds is left out.", "The product n³r is largest for about the same light and field as r.", "The ratio of n³r to the clamped permittivity along the field is largest for about the same light and field as r."]}, "run_times": {"this_property": ["r²SCAN DFPT Raman tensors and χ⁽²⁾ with their ground state (40 atoms, 16 k-points, 45-point k-mesh for the density and further k-points of its own for the field's response): 4.4 min on 16 vCPUs (Intel Xeon).", "r²SCAN DFPT Γ-point phonons, permittivity and Born charges with their ground state (40 atoms, 24 k-points, further k-points of its own for the field's response): 5.1 min on 4 vCPUs (AMD EPYC 9R45).", "Together these used 90 vCPU-minutes."]}}